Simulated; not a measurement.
{"formula": "Fr2MnF5", "space_group": "P4/mmm", "property": "effective masses", "method": {"name": "r²SCAN+U without spin–orbit coupling or phonons, as the bare bands' conductivity masses, averaged over each edge's carriers at 300 K", "program": "The DFT code and BoltzTraP2 26.3.1"}, "notes": ["A carrier's mass is the harmonic mean over directions.", "The distance to the next band is the least at one k-point, among the states within 0.1 eV of the edge.", "The moments are held in their order, which a real crystal may have lost at 300 K. Another order, even of nearly the same energy, can halve or double a heavy mass.", "Values are capped at 50 mₑ. A heavier mass is only rough, and the interpolation's noise can make it far too light.", "These masses can depend strongly on the U, and with the same U two codes differed by a quarter in one of our tests. Real carriers in such a crystal may hop as small polarons, which are left out.", "The remaining notes are on the crystal's structure and ground state.", "Nearly all the compounds of Fr from which the hull is built are copies of like elements' compounds, so a missing competing phase is likelier than usual.", "In our tests on five chlorides and bromides, the gap in r²SCAN with a U was up to 1.5 eV too narrow. We have tested no fluoride, whose gap may be several eV too narrow.", "r²SCAN+U can choose the wrong magnetic order, or give one to a crystal that really has none."], "caution": "Some of these results are doubtful; see the notes after them.", "structure": {"cell": {"a": 6.544, "c": 4.307}, "sites": [["Fr", "2e", 0, 0.5, 0.5], ["Mn", "1a", 0, 0, 0], ["F", "1b", 0, 0, 0.5], ["F", "4j", 0.2017, 0.2017, 0]], "relaxed_in": "r²SCAN+U (U = 1.7 eV on Mn)", "starting_structure": "a guess, made by putting other elements into another crystal's structure, with its cell estimated from like compounds, by learned potentials and a fit to DFT's volumes"}, "values": {"electron_mass_mₑ": 11, "electron_masses_by_direction_mₑ": {"in the ab plane": 7.2, "along c": "over 50"}, "electron_density_of_states_mass_mₑ": 8.5, "effective_density_of_conduction_states_at_300_K_per_cm3": 6.2e+20, "distance_to_the_next_conduction_band_of_its_spin_eV": 1.92, "hole_mass_mₑ": 3.1, "hole_masses_by_direction_mₑ": {"in the ab plane": "over 50", "along c": 1.0}, "hole_density_of_states_mass_mₑ": 8.1, "effective_density_of_valence_states_at_300_K_per_cm3": 5.8e+20, "distance_to_the_next_valence_band_of_its_spin_eV": 1.31}, "ground_state": {"method": "r²SCAN+U", "program": "dft", "energy_above_hull_meV_per_atom": 0, "magnetic_order": "antiferromagnetic"}, "notes_on_the_results": {"notes": ["Electrons: 7.21 mₑ in the ab plane and 2700 along c, with a harmonic mean of 10.8. Their density-of-states mass, with all bands and valleys, is 8.47 mₑ. At the edge's own wavevector, the next band of its spin lies 2.06 eV higher. Among the states within 0.1 eV of the edge, that vertical distance falls to about 1.92 eV.", "Holes: 100 mₑ in the ab plane and 1.04 along c, with a harmonic mean of 3.06. Their density-of-states mass, with all bands and valleys, is 8.12 mₑ. At the edge's own wavevector, the next band of its spin lies 1.56 eV lower. Among the states within 0.1 eV of the edge, that vertical distance falls to about 1.31 eV.", "The gap of these bands, 2.33 eV, is well under HSE06's, 4.11, but HSE06 can overstate the gaps of such compounds, so either may be the nearer.", "The magnetic cell is twice as large as the crystal's primitive cell. That folds the bands, so the next band can be the same one, brought from another wavevector."], "on_the_method": {"known_error": "We have no test on magnets or on bands as narrow as its electrons' and holes', whose masses depend strongly on the functional and the U, and whose real carriers often hop as small polarons."}}, "run_times": {"this_property": ["r²SCAN+U single point with band energies, 5 runs (16 atoms, 96 k-points, spin-polarised): from 16 s (bands at 24 k-points) to 2.1 min (bands at 320 k-points) on 16 vCPUs, summing to 6.1 min.", "BoltzTraP2, band interpolation and Boltzmann transport (16 atoms, 4 bands, 350 irreducible k-points): 4 s on 4 vCPUs (Intel Xeon).", "Together these used 98 vCPU-minutes."]}}